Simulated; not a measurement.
{"formula": "Sr2TiSnO6", "space_group": "C2/m", "property": "orbital make-up of the electronic states", "method": {"name": "r²SCAN, with Löwdin's projections of the states", "program": "our DFT code", "known_error": "In our tests on 61 crystals, our DFT code and VASP agreed within 0.05 eV on a centre and 1 point on a share nine times in ten, but another choice of orbitals often changes a share by 10 to 60% of itself, and typically moves a centre by 0.1 eV, or by 0.3 for an early metal's d and 0.7 for a metal's p."}, "notes": ["Our DFT code projects the states on free atoms' orbitals, made orthogonal by Löwdin's method, and our own script averages over energy, so counts and shares are approximate.", "A shell's centre is the mean energy of the middle 80% of its filled states, over all its element's atoms, and its marks are the means around their 10% and 90% points. Its count includes its share of the bonds, so a formally empty shell has one too.", "What a shell has below the lowest energy that is counted, as in the 2s bands of N, O and F, is left out, so its count can be short.", "Energies are from the valence-band top, and states are counted down to −12 eV, or −17 for Sn 5s. A shell may have gaps between its marks, so its centre is a mean and needn't be a level. Weight in a distant band can pull a mark far out, and the centre too.", "The shares of the highest filled and the lowest empty state are means over any states that are degenerate with them. Those within 0.3 eV can differ, since a flatter band nearby can outweigh that state.", "The rest of the states lies in shells that aren't named, such as most elements' outer s, or in no orbital, as between the atoms. Most metals' empty p shells aren't projected on, so their neighbours' counts and shares take in part of that weight.", "The empty d shell of Sr is projected on for the shares, and not for the counts.", "The d shell of Sr is wide enough to take in part of the neighbours' states, so its weight in the filled states can be too high.", "These states are calculated without spin–orbit coupling, which would split Sn 5p.", "The remaining notes are on the crystal's structure and ground state.", "In a wide-gap oxide of Ti, V, Nb, Ta, Mo or W, the gap in r²SCAN is typically 0 to 15% below the measured edge of absorption, by our tests."], "structure": {"cell": {"a": 9.726, "b": 5.62, "c": 5.651, "beta": 125.44}, "sites": [["Sr", "4i", 0.2502, 0, 0.7534], ["Ti", "2a", 0, 0, 0], ["Sn", "2d", 0, 0.5, 0.5], ["O", "4i", 0.2442, 0, 0.2974], ["O", "8j", 0.0279, 0.2447, 0.7839]], "relaxed_in": "r²SCAN", "starting_structure": "a calculated one from the Alexandria database"}, "values": {"filled_shells": {"Ti 3d": {"electrons_per_atom": 2.0, "centre_eV": -3.04, "lower_mark_eV": -4.6, "upper_mark_eV": -1.7}, "Sn 5s": {"electrons_per_atom": 0.6, "centre_eV": -6.47, "lower_mark_eV": -6.7, "upper_mark_eV": -5.9}, "Sn 5p": {"electrons_per_atom": 0.9, "centre_eV": -3.92, "lower_mark_eV": -4.5, "upper_mark_eV": -2.0}, "O 2p": {"electrons_per_atom": 5.1, "centre_eV": -1.93, "lower_mark_eV": -4.3, "upper_mark_eV": -0.5}}, "shares_within_0.3_eV_of_the_valence_band_top_percent": {"O 2p": 96, "Sr 4d": 2, "the rest": 1}, "shares_within_0.3_eV_of_the_conduction_band_bottom_percent": {"Ti 3d": 80, "O 2p": 12, "Sr 4d": 3, "Sn 5p": 1, "Sn 5s": 1, "the rest": 3}, "shares_of_the_highest_filled_state_percent": {"O 2p": 98, "Sr 4d": 2, "the rest": 1}, "shares_of_the_lowest_empty_state_percent": {"Ti 3d": 64, "Sn 5s": 19, "O 2p": 7, "the rest": 10}}, "ground_state": {"method": "r²SCAN", "program": "our DFT code", "energy_above_hull_meV_per_atom": 8, "magnetic_order": "none"}, "run_times": {"this_property": ["Our DFT code, r²SCAN single point with density of states, 2 runs (10 atoms, 7×7×7 k-mesh, 14×14×14 k-mesh for the density of states): 27 to 31 s each on 16 vCPUs (AMD EPYC).", "Of these, the runs added for the analysis of the shells (methods run: r²SCAN) used 7.2 vCPU-minutes.", "Of these, the runs added for the analysis of the band edges (methods run: r²SCAN) used 8.3 vCPU-minutes.", "A calculation may also rest on runs that weren't added for it."]}}